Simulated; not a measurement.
{"material": "amorphous Ta₀.₈La₀.₂O₂.₃ on InAs", "family": "amorphous insulators on silicon, germanium and other cubic channels", "design": {"channel": "InAs", "host": "Ta", "guest": "La", "share": 0.2, "nitrogen": 0}, "what": "band alignment of amorphous Ta₀.₈La₀.₂O₂.₃ and InAs(001), as the mean of 10 stacks", "method": "A stack is periodic, with two abrupt interfaces on InAs(001), and has no native oxide, interlayer, hydrogen or fixed charge. Both of the channel's faces end in In. The insulator has just enough extra anions to take the electrons of the faces' cut bonds. The insulator was melted and quenched between the faces by the learned potential PET-MAD, with every mass set to 25 u, under restraints that keep the channel whole, its back bonds free of anions, the anions apart and the film unpolarised. Then r²SCAN relaxed it for up to about eight steps at one k-point, with the channel's inner planes held, and lined up the two sides by the potentials at their atoms. The insulator's edges are medians over 6 cells of the glass alone, which PET-MAD quenched and r²SCAN relaxed. They are from PBE0 with 1/ε∞ of exact exchange, in one snapshot of PET-MAD's zero-point and 300 K vibrations. The channel's edges are HSE06's at r²SCAN's lattice, with the valence edge raised as spin–orbit coupling raises r²SCAN's. The code is our DFT code, but for the channel's lattice and spin–orbit shift and the glass's ε∞, which are VASP's. The optical permittivity is from r²SCAN in VASP.", "check_against_measurements": {"summary": "This method failed its check, against internal photoemission from one group on 12 channels and photoemission from seven groups on silicon. Between channels, a change in the insulator's conduction edge over the channel's valence edge was 0.68 eV off (root mean square), where 0.5 was allowed and predicting no change gives 0.70. A change of insulator was 0.69 eV off for electrons, against 0.64, and 0.87 for holes, against 0.92. Without silica, both were about twice as far off as predicting no change. Against internal photoemission, the conduction edges of insulators other than silica lay 0.5 eV too low on silicon, on average, and 0.5 eV too high on germanium. Barriers for holes were 0.7 eV too high on average, and Al₂O₃'s and HfO₂'s on silicon 0.9 to 2.3 eV too high. Nine of the alloy channels weren't compared, SiGe among them. The channel's gap, which the barrier for electrons subtracts, is unchecked, as are the density, the permittivity and the bonds.", "properties": {}}, "caveats": ["The potential feels no long-range field, and it sets where the ions near the interface end up, and so the interface's dipole. Melting eight pairs again in r²SCAN moved their mean barriers by up to 0.7 eV, and the standard errors leave that out.", "A stack has a gap if r²SCAN gives it over 0.3 eV at its one k-point. The others are averaged in, and the mean is unsound if they are the majority.", "By our own rule, a cell is partly crystallised if its cations' strongest Bragg peak is over half a perfect crystal's. Glassy ones have 0.15 to 0.4 of it, and some lie between.", "The hybrid's gaps of these glasses can miss those of real films by about 2 eV either way. Silica's is 9.9 eV against a measured 8.9 (Afanas'ev and Stesmans, 2000)."], "percent_of_stacks_with_a_gap": 100.0, "channel_gap_ev": 0.236, "values": {"electron_barrier_ev": 2.862, "hole_barrier_ev": 2.591, "insulator_gap_ev": 5.69, "density_g_cm3": 6.934, "optical_permittivity": 3.995}, "standard_errors_of_sampling": {"electron_barrier_ev": 0.083, "hole_barrier_ev": 0.081, "insulator_gap_ev": 0.113, "density_g_cm3": 0.103, "optical_permittivity": 0.081}, "standard_deviation_between_stacks_ev": 0.183, "with_the_glass_edges_from": {"r2scan": {"electron_barrier_ev": 2.108, "hole_barrier_ev": 1.734}, "hse06": {"electron_barrier_ev": 2.502, "hole_barrier_ev": 2.404}, "dielectric_dependent_pbe0_at_rest": {"electron_barrier_ev": 2.876, "hole_barrier_ev": 2.801}}, "partly_crystallised_but_counted_with_the_rest": {"stacks": "0 of 10", "cells_of_the_glass": "0 of 6"}, "definitions": "The barrier for holes is the channel's valence edge less the insulator's, and that for electrons is the insulator's conduction edge less the channel's. By our own rule, the glass's valence edge passes over one filled level for every 20 anions, which in oxides usually puts it 0.2 to 0.7 eV under the highest, and with nitrogen can put it further. Its conduction edge passes over up to as many empty levels that are spread over fewer than ten atoms.", "run_times": ["r²SCAN and HSE06 on the channel's crystal in our DFT code (8 atoms): 52 s on 16 vCPUs (AMD EPYC).", "melt, quench and vibrations of the glass with PET-MAD, 6 runs (99 atoms): 1,501 to 2,446 s each on 4 vCPUs (AMD EPYC).", "r²SCAN relaxation of the glass in our DFT code, 6 runs (99 atoms): 170 to 598 s each on 16 vCPUs (AMD EPYC, Intel Xeon).", "levels of the glass in our DFT code, once with HSE06 and twice with dielectric-dependent PBE0, 6 runs (99 atoms): 294 to 474 s each on 16 vCPUs (AMD EPYC, Intel Xeon).", "melt and quench of the insulator on the channel with PET-MAD, 10 runs (245 atoms): 553 to 1,244 s each on 16 vCPUs (AMD EPYC, Intel Xeon).", "r²SCAN relaxation of the stack in our DFT code, 10 runs (245 atoms): 449 to 1,393 s each on 16 vCPUs (AMD EPYC, Intel Xeon)."]}